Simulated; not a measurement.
{"title": "SiCl₂(g) + Cl* → SiCl₃*, at a surface Ge atom on Cl-covered Ge(110)", "sort": "insertion in a surface bond", "process": "epitaxy on Ge from the vapour, or its doping, pretreatment or contamination", "equation": "SiCl₂(g) + Cl* → SiCl₃*", "surface": "Cl-covered Ge(110): unreconstructed. Each dangling bond bears Cl. That layer is crowded, so taking an atom from it also relieves strain. The site is a surface Ge atom. In the equation, * marks a group on the surface.", "molecules": ["dichlorosilylene"], "series": [{"series": "insertion in a surface bond, as the crystal changes (reaction: SiCl₂(g) + Cl* → SiCl₃*; face: (110); cover of the other sites: Cl)", "what_changes": "the crystal", "here": "Ge, at a surface Ge atom"}, {"series": "insertion in a surface bond, as the face changes (reaction: SiCl₂(g) + Cl* → SiCl₃*; crystal: Ge; cover of the other sites: Cl; at a surface Ge atom)", "what_changes": "the face", "here": "(110)"}, {"series": "insertion in a surface bond, as the reaction changes (crystal: Ge; face: (110); cover of the other sites: Cl; at a surface Ge atom)", "what_changes": "the reaction", "here": "SiCl₂(g) + Cl* → SiCl₃*"}], "method": {"slab": "The slab has 5 atomic layers, and was built at the bulk's r²SCAN+rVV10 lattice constants. Its lowest layer is held, as is the underside's ending of H. The top's reconstruction and cover were chosen, and weren't tested against others. For this record DFT relaxed all but the 24 held atoms of the slab's 84 (Ge₆₀H₁₂Cl₁₂), in a periodic cell of 12.00 by 11.31 Å at 90° (1.36 nm²) that is 27.5 Å high.", "dft": "Plane-wave PAW DFT in our DFT code, with a cutoff of 510 eV (around which the plane waves fade out), a 2×2 mesh of k-points shifted from Γ by 0.5 and 0.5 of a step, Gaussian smearing of 0.02 eV and a dipole correction. Each gas is one molecule in a box, at the same cutoff. Structures were converged on r²SCAN+rVV10's own forces, to 0.03 eV/Å unless a doubt says otherwise, by our optimiser, in which a learned potential only chooses the next point. Each energy is then a single point with a search for lower electronic states, magnetic ones included. The values in HSE06-D3(BJ), rev-vdW-DF2, RPBE and ωB97M-V are such single points on r²SCAN+rVV10's structures, and not those methods' own minima or saddles. RPBE has no dispersion term, so can put a state that dispersion binds, as it does a large adsorbed molecule, far too high. The values on a finer k-mesh are single points on the same structures. VASP 6.6.1 repeated r²SCAN+rVV10's single points, with its own PAW datasets and a cutoff of 600 eV.", "search": "Paths were searched with the potential PET-MAD (PET-MAD-S 1.6, learned from r²SCAN without spin), with D3(BJ) added. From 1 choice of reacting atoms it relaxed 100 poses with the bonds half made, tried to climb from 6 of them to saddles, and drove the bonds from 10 other starts, and found 7 paths, repeats included. One of the lowest paths was then tried in DFT. Each saddle has a negative curvature in DFT, and was followed down on both sides. A lower path, or another reaction altogether, may exist. Any barrier between the gas and the path's start wasn't searched for in DFT.", "clusters": "A value “on a cluster” is the slab's in ωB97M-V, plus the named method's less ωB97M-V's on H9Cl3Ge4Si, which is cut from each structure around the reacting atoms, with H on its 9 cut bonds. A gas is its own cluster. Those runs are our DFT code's, all-electron and scalar-relativistic, with the functionals in x2c-TZVPPall with added diffuse functions, and with no counterpoise correction. CCSD(T) is on restricted Hartree–Fock orbitals, with a frozen core and frozen natural orbitals, in x2c-TZVPPall, and MP2 adds the step to x2c-QZVPPall with diffuse functions, without extrapolating. Whatever the cluster leaves out, such as most of a molecule's binding by dispersion, stays the hybrid's. As a test of the cut, the change from r²SCAN+rVV10 to ωB97M-V in the barrier differs by 0.00 eV between cluster and slab, or 0% of that value.", "zero_point_terms": "They are harmonic, from the vibrations of 8 atoms at and around the reacting bonds, with all the others held. Each is for r²SCAN+rVV10's own states, and needn't suit a method whose value is between others.", "warnings": "The optimiser's points go through the program's interface for dynamics, which can warn of a trajectory's energy whenever the search jumps to an unrelated structure. A real change of electronic state at a given structure shows against its single point, and is then listed as a doubt."}, "known_errors": ["This sort of step hasn't been checked against measurements. Where 17 of our saddles' energies from the gas were set against experiments, mostly for small molecules on silicon and metals, r²SCAN+rVV10 was off by 0.38 eV on average (70% of their mean size), and too low in 16. On the same structures the error was 0.30 eV (55%) in rev-vdW-DF2, 0.28 eV (51%) in RPBE.", "In 94 random steps of this kind, a second search with two to four times the tries found a path more than 0.1 eV lower, or one with no barrier, in 6, where barriers averaged 1.0 eV. Six slower ones hadn't ended, and neither search can find a mechanism that wasn't among its routes.", "On our structures, mostly of non-metals, VASP's single points repeated 133 of r²SCAN+rVV10's barriers to 0.008 eV on average (1% of their mean size), and 159 reaction energies to 0.012 eV (1%). A finer k-mesh moved such values by under 0.01 eV on average (under 1%), and by 0.17 eV at most.", "Energies are electronic ones, extrapolated to no smearing, with no zero-point, thermal or entropy terms and no spin–orbit coupling. They hold for this slab and coverage, and the slab's size wasn't varied for this case."], "reacting_bonds": {"site_and_mechanism": "the Si atom enters the Ge–Cl bond", "bonds_to_form": ["Si85–Ge8", "Si85–Cl83"], "bonds_to_break": ["Ge8–Cl83"]}, "outcome": "One saddle was found on the path.", "values": [{"quantity": "barrier", "definition": "The energy of the saddle less that of the adsorbed complex. The path itself starts 0.03 eV above the latter, and no barrier between those two was calculated.", "eV": {"r²SCAN+rVV10": 0.47, "CCSD(T) on a cluster": 0.73, "HSE06-D3(BJ)": 0.5, "rev-vdW-DF2": 0.45, "RPBE": 0.88, "ωB97M-V": 0.72, "r²SCAN+rVV10 on a finer k-mesh": 0.47, "r²SCAN+rVV10 in VASP": 0.47}, "agreement": "The slab's 4 methods with dispersion span 0.27 eV, or 57% of r²SCAN+rVV10's value.", "zero_point_term_to_add_eV": {"r²SCAN+rVV10": 0.01}}, {"quantity": "saddle's energy from the gas", "definition": "The energy of the saddle less that of the reactants apart. It's negative where the saddle lies below the gas's level.", "eV": {"r²SCAN+rVV10": 0.07, "CCSD(T) on a cluster": 0.34, "HSE06-D3(BJ)": 0.07, "rev-vdW-DF2": 0.01, "RPBE": 1.03, "ωB97M-V": 0.31, "r²SCAN+rVV10 on a finer k-mesh": 0.07, "r²SCAN+rVV10 in VASP": 0.06}, "agreement": "The slab's 4 methods with dispersion agree on the sign, and span 0.30 eV. RPBE, without dispersion, has the same sign as r²SCAN+rVV10.", "zero_point_term_to_add_eV": {"r²SCAN+rVV10": 0.02}}, {"quantity": "reverse barrier", "definition": "The energy of the saddle less that of the path's end.", "eV": {"r²SCAN+rVV10": 1.86, "CCSD(T) on a cluster": 2.01, "HSE06-D3(BJ)": 1.78, "rev-vdW-DF2": 1.66, "RPBE": 1.66, "ωB97M-V": 1.86, "r²SCAN+rVV10 on a finer k-mesh": 1.85, "r²SCAN+rVV10 in VASP": 1.87}, "agreement": "The slab's 4 methods with dispersion span 0.20 eV, or 11% of r²SCAN+rVV10's value.", "zero_point_term_to_add_eV": {"r²SCAN+rVV10": -0.04}}, {"quantity": "largest rise", "definition": "Each method's own largest rise from one state to a later one, between the reactants and the products, among the states that it calculated. In r²SCAN+rVV10 it's from the adsorbed complex to the saddle.", "eV": {"r²SCAN+rVV10": 0.47, "CCSD(T) on a cluster": 0.73, "HSE06-D3(BJ)": 0.5, "rev-vdW-DF2": 0.45, "RPBE": 1.03, "ωB97M-V": 0.72, "r²SCAN+rVV10 on a finer k-mesh": 0.47, "r²SCAN+rVV10 in VASP": 0.47}, "agreement": "The slab's 4 methods with dispersion span 0.27 eV, or 57% of r²SCAN+rVV10's value.", "zero_point_term_to_add_eV": {"r²SCAN+rVV10": 0.01}}, {"quantity": "adsorption energy", "definition": "The energy of the adsorbed complex less that of the reactants apart. It's negative where the gas binds, before it reacts. Only places near the reacting sites were searched.", "eV": {"r²SCAN+rVV10": -0.4, "CCSD(T) on a cluster": -0.39, "HSE06-D3(BJ)": -0.43, "rev-vdW-DF2": -0.45, "RPBE": 0.15, "ωB97M-V": -0.41, "r²SCAN+rVV10 on a finer k-mesh": -0.4, "r²SCAN+rVV10 in VASP": -0.41}, "agreement": "The slab's 4 methods with dispersion agree on the sign, and span 0.05 eV, or 12% of r²SCAN+rVV10's value. RPBE, without dispersion, has the opposite sign to r²SCAN+rVV10.", "zero_point_term_to_add_eV": {"r²SCAN+rVV10": 0.01}}, {"quantity": "reaction energy", "definition": "The energy of the path's end less that of the reactants apart. It's negative where the step releases energy. The product is the minimum in which this path ends, and may not be the lowest.", "eV": {"r²SCAN+rVV10": -1.79, "CCSD(T) on a cluster": -1.67, "HSE06-D3(BJ)": -1.71, "rev-vdW-DF2": -1.65, "RPBE": -0.63, "ωB97M-V": -1.55, "r²SCAN+rVV10 on a finer k-mesh": -1.78, "r²SCAN+rVV10 in VASP": -1.81}, "agreement": "The slab's 4 methods with dispersion agree on the sign, and span 0.24 eV, or 13% of r²SCAN+rVV10's value. RPBE, without dispersion, has the same sign as r²SCAN+rVV10.", "zero_point_term_to_add_eV": {"r²SCAN+rVV10": 0.06}}], "rate_constants": {"about": "log₁₀ of rates in s⁻¹ over one saddle at one site, by harmonic transition-state theory. Each takes its method's energies, and r²SCAN+rVV10's quantum vibrations of the atoms that the zero-point terms cover, with those under 50 cm⁻¹ raised to that. The spread is that of the methods with dispersion. It isn't the whole error, since tunnelling, other paths, anharmonic motion and the other atoms' entropy are left out. None is given where a barrier is too low for the theory, or from a molecule that the method binds by under 3kT. They haven't been checked against measurements, and aren't rates of growth or etching.", "tables": [{"of": "From the gas over the saddle. It's for a free site and an ideal gas at 1 Torr, and holds while adsorbed molecules mostly desorb again. None is given where they would mostly fill the site.", "rates": [{"celsius": 300, "log10_per_second": {"r²SCAN+rVV10": -0.1, "CCSD(T) on a cluster": -2.5, "HSE06-D3(BJ)": -0.2, "rev-vdW-DF2": 0.4, "RPBE": -8.5, "ωB97M-V": -2.2}, "spread_in_decades": 2.9}, {"celsius": 400, "log10_per_second": {"r²SCAN+rVV10": 0.1, "CCSD(T) on a cluster": -1.9, "HSE06-D3(BJ)": 0.1, "rev-vdW-DF2": 0.6, "RPBE": -7.1, "ωB97M-V": -1.7}, "spread_in_decades": 2.5}, {"celsius": 500, "log10_per_second": {"r²SCAN+rVV10": 0.3, "CCSD(T) on a cluster": -1.5, "HSE06-D3(BJ)": 0.3, "rev-vdW-DF2": 0.7, "RPBE": -5.9, "ωB97M-V": -1.3}, "spread_in_decades": 2.2}]}, {"of": "From the adsorbed complex over the saddle. The molecule can desorb instead, so this doesn't rank gases by how readily they react.", "rates": [{"celsius": 300, "log10_per_second": {"r²SCAN+rVV10": 7.3, "CCSD(T) on a cluster": 5.0, "HSE06-D3(BJ)": 7.1, "rev-vdW-DF2": 7.5, "RPBE": null, "ωB97M-V": 5.2}, "spread_in_decades": 2.5}, {"celsius": 400, "log10_per_second": {"r²SCAN+rVV10": 8.0, "CCSD(T) on a cluster": 6.0, "HSE06-D3(BJ)": 7.8, "rev-vdW-DF2": 8.1, "RPBE": null, "ωB97M-V": 6.1}, "spread_in_decades": 2.1}, {"celsius": 500, "log10_per_second": {"r²SCAN+rVV10": 8.4, "CCSD(T) on a cluster": 6.7, "HSE06-D3(BJ)": 8.2, "rev-vdW-DF2": 8.5, "RPBE": null, "ωB97M-V": 6.8}, "spread_in_decades": 1.8}]}, {"of": "Backwards from the path's end over the saddle.", "rates": [{"celsius": 300, "log10_per_second": {"r²SCAN+rVV10": -2.7, "CCSD(T) on a cluster": -4.0, "HSE06-D3(BJ)": -2.0, "rev-vdW-DF2": -0.9, "RPBE": -1.0, "ωB97M-V": -2.7}, "spread_in_decades": 3.1}, {"celsius": 400, "log10_per_second": {"r²SCAN+rVV10": -0.3, "CCSD(T) on a cluster": -1.4, "HSE06-D3(BJ)": 0.3, "rev-vdW-DF2": 1.2, "RPBE": 1.2, "ωB97M-V": -0.3}, "spread_in_decades": 2.6}, {"celsius": 500, "log10_per_second": {"r²SCAN+rVV10": 1.5, "CCSD(T) on a cluster": 0.5, "HSE06-D3(BJ)": 2.0, "rev-vdW-DF2": 2.8, "RPBE": 2.8, "ωB97M-V": 1.5}, "spread_in_decades": 2.3}]}]}, "states": {"about": "All of these are r²SCAN+rVV10's, unless a key names another method. An atom's number is its place in the cell, and a bonded neighbour is any atom within about 1.3 times the sum of the covalent radii, which at a saddle can be a mere contact. Energies count from the surface before the step, with any arriving gas far away. An imaginary wavenumber is from DFT's curvature along a direction that the optimiser's model gave, so its size is a lower limit. Bader's charges are left out where their basins were doubtful, and on a slab with covalent bonds between like atoms, where their signs can mislead. Löwdin's are on another scale, and are too positive by the electrons that their orbitals miss, as their mean shows. A slab's gap and edges are those of the whole thin slab at its k-points, surface states and underside included, so they aren't the material's own. Those points omit Γ, so they can overstate even the slab's gap, and serve only to compare states. Where a molecule has no bound empty level, its LUMO is a state of its box. The dipole is the whole cell's, and is positive where its positive end is on top.", "in_order": [{"state": "the surface before the step", "is": "a minimum", "lengths_Å": {"Ge8–Cl83": 2.14}, "bonded_neighbours_Å": {"Ge8": "Cl83 2.14, Ge5 2.41, Ge4 2.41, Ge20 2.43", "Cl83": "Ge8 2.14"}, "loewdin_charges_e": {"Ge8": 0.3, "Cl83": -0.18, "mean of all atoms": 0.03}, "gap_eV": {"r²SCAN+rVV10": 1.99, "HSE06-D3(BJ)": 2.4}, "band_edges_from_the_vacuum_eV": {"r²SCAN+rVV10": {"highest_filled": -6.7, "lowest_empty": -4.71}, "HSE06-D3(BJ)": {"highest_filled": -6.96, "lowest_empty": -4.56}}, "dipole_e_Å": -1.37}, {"state": "the arriving gas", "is": "a molecule of SiCl₂", "bonded_neighbours_Å": {"Si85": "Cl86 2.08, Cl87 2.08"}, "loewdin_charges_e": {"Si85": 0.6, "mean of all atoms": 0.06}, "homo_lumo_gap_eV": {"r²SCAN+rVV10": 3.3, "HSE06-D3(BJ)": 4.12}}, {"state": "the adsorbed complex", "is": "a minimum off the path, the lowest that was found with the gas whole, which may lie at another site", "energy_eV": -0.4, "lengths_Å": {"Si85–Cl83": 3.16, "Si85–Cl84": 3.66}, "bonded_neighbours_Å": {"Cl83": "Ge8 2.16", "Cl84": "Ge4 2.15", "Si85": "Cl87 2.09, Cl86 2.09"}, "loewdin_charges_e": {"Cl83": -0.17, "Cl84": -0.17, "Si85": 0.56, "mean of all atoms": 0.03}, "gap_eV": {"r²SCAN+rVV10": 1.74, "HSE06-D3(BJ)": 2.32}, "dipole_e_Å": -1.52}, {"state": "the path's start", "is": "a minimum", "energy_eV": -0.37, "lengths_Å": {"Si85–Ge8": 4.79, "Si85–Cl83": 3.26, "Ge8–Cl83": 2.16}}, {"state": "the saddle", "is": "a saddle", "energy_eV": 0.07, "lengths_Å": {"Si85–Ge8": 2.77, "Si85–Cl83": 2.51, "Ge8–Cl83": 2.24}, "angles_deg": {"Cl83–Ge8–Si85": 59, "Ge8–Cl83–Si85": 71}, "imaginary_wavenumber_per_cm": 53, "bonded_neighbours_Å": {"Ge8": "Cl83 2.24, Ge4 2.42, Ge5 2.42, Ge20 2.66", "Cl83": "Ge8 2.24, Si85 2.51", "Si85": "Cl86 2.06, Cl87 2.06, Cl83 2.51"}, "loewdin_charges_e": {"Ge8": 0.26, "Cl83": -0.09, "Si85": 0.62, "mean of all atoms": 0.03}, "gap_eV": {"r²SCAN+rVV10": 1.7, "HSE06-D3(BJ)": 2.14}, "dipole_e_Å": -1.35}, {"state": "the path's end", "is": "a minimum", "energy_eV": -1.79, "lengths_Å": {"Si85–Ge8": 2.54, "Si85–Cl83": 2.03, "Ge8–Cl83": 4.03}, "bonded_neighbours_Å": {"Ge8": "Ge4 2.45, Ge5 2.45, Ge20 2.54, Si85 2.54", "Cl83": "Si85 2.03", "Si85": "Cl87 2.02, Cl86 2.02, Cl83 2.03, Ge8 2.54"}, "loewdin_charges_e": {"Ge8": -0.01, "Cl83": -0.16, "Si85": 0.96, "mean of all atoms": 0.03}, "gap_eV": {"r²SCAN+rVV10": 1.78, "HSE06-D3(BJ)": 2.17}, "dipole_e_Å": -1.22}]}, "structures": {"about": "Positions in Å of the reacting groups and the atoms that hold them, with the vacuum along +z. The slab is periodic in its plane, so two bonded atoms may be printed a cell apart. The minima and saddles are r²SCAN+rVV10's.", "the path's start": "Ge4 1.99 4.25 15.06; Ge5 6.01 4.25 15.06; Ge8 4.00 5.57 15.20; Ge20 4.00 7.09 13.26; Cl83 4.00 6.13 17.29; Si85 3.95 3.94 19.70; Cl86 5.54 5.12 20.37; Cl87 2.30 5.07 20.30", "the saddle": "Ge4 1.89 4.20 15.01; Ge5 6.11 4.20 15.01; Ge8 4.00 5.24 15.56; Ge20 4.00 6.89 13.47; Cl83 4.00 6.61 17.33; Si85 4.00 4.22 18.13; Cl86 5.61 4.34 19.42; Cl87 2.39 4.33 19.42", "the path's end": "Ge4 2.10 4.32 15.14; Ge5 5.90 4.32 15.14; Ge8 4.00 5.80 15.60; Ge20 4.00 7.04 13.38; Cl83 4.00 8.07 18.92; Si85 4.00 6.22 18.10; Cl86 5.62 5.25 18.83; Cl87 2.38 5.25 18.83"}, "run_times": ["relaxations with the learned potential PET-MAD and D3(BJ) (84 atoms): 39 s on 8 vCPUs (AMD EPYC).", "search for the step's paths with the learned potential PET-MAD and D3(BJ) (87 atoms): 1,245 s on 16 vCPUs (AMD EPYC).", "r²SCAN+rVV10 relaxation in our DFT code, with the learned potential PET-MAD choosing the steps, 3 runs (84 to 87 atoms): 95 to 116 s each on 16 vCPUs (AMD EPYC).", "r²SCAN+rVV10 single point in our DFT code, with a search for lower electronic states, 6 runs (84 to 87 atoms): 120 to 256 s each on 16 vCPUs (AMD EPYC, Intel Xeon).", "r²SCAN+rVV10 relaxation of a molecule in our DFT code, with the learned potential PET-MAD choosing the steps (3 atoms): 15 s on 8 vCPUs (AMD EPYC).", "r²SCAN+rVV10 single point of a molecule in our DFT code, with a search for lower electronic states, 2 runs (3 atoms): 24 to 34 s each on 8 vCPUs (AMD EPYC).", "r²SCAN+rVV10 search for saddles and their ends in our DFT code, with the learned potential PET-MAD choosing the steps (87 atoms): 505 s on 16 vCPUs (AMD EPYC).", "rev-vdW-DF2 single point of a molecule in our DFT code, with a search for lower electronic states (3 atoms): 11 s on 8 vCPUs (AMD EPYC).", "RPBE single point of a molecule in our DFT code, with a search for lower electronic states (3 atoms): 6 s on 8 vCPUs (AMD EPYC).", "HSE06-D3(BJ) single point of a molecule in our DFT code, with a search for lower electronic states (3 atoms): 16 s on 8 vCPUs (AMD EPYC).", "ωB97M-V single point of a molecule in our DFT code, with a search for lower electronic states (3 atoms): 31 s on 8 vCPUs (AMD EPYC).", "rev-vdW-DF2 single point in our DFT code, with a search for lower electronic states (84 atoms): 103 s on 16 vCPUs (AMD EPYC).", "RPBE single point in our DFT code, with a search for lower electronic states (84 atoms): 72 s on 16 vCPUs (AMD EPYC).", "HSE06-D3(BJ) single point in our DFT code, with a search for lower electronic states (84 atoms): 20 s on one H200.", "ωB97M-V single point in our DFT code, with a search for lower electronic states (84 atoms): 62 s on one H200.", "r²SCAN+rVV10 single point in our DFT code, with a search for lower electronic states (84 atoms): 225 s on 32 vCPUs (AMD EPYC).", "rev-vdW-DF2 single points on 3 structures in our DFT code, with a search for lower electronic states (87 atoms): 331 s on 16 vCPUs (AMD EPYC).", "RPBE single points on 3 structures in our DFT code, with a search for lower electronic states (87 atoms): 279 s on 16 vCPUs (AMD EPYC).", "HSE06-D3(BJ) single points on 3 structures in our DFT code, with a search for lower electronic states (87 atoms): 62 s on one H200.", "ωB97M-V single points on 3 structures in our DFT code, with a search for lower electronic states (87 atoms): 195 s on one H200.", "r²SCAN+rVV10 single points on 3 structures in our DFT code, with a search for lower electronic states (87 atoms): 789 s on 32 vCPUs (Intel Xeon).", "r²SCAN+rVV10 force constants by finite differences in our DFT code, 4 runs (84 to 87 atoms): 500 to 1,281 s each on 16 vCPUs (AMD EPYC, Intel Xeon).", "r²SCAN+rVV10 force constants by finite differences in our DFT code (3 atoms): 42 s on 8 vCPUs (AMD EPYC).", "single points of a molecule or a capped cluster in HSE06-D3(BJ), ωB97M-V, r²SCAN+rVV10, in a triple-zeta basis, in our DFT code, 5 runs (3 to 17 atoms): 6 to 25 s each on 8 vCPUs (AMD EPYC, Intel Xeon).", "CCSD(T) of a molecule or a capped cluster in a triple-zeta basis, with MP2 in a quadruple-zeta one, in our DFT code (14 atoms): 117 s on 16 vCPUs (Intel Xeon).", "CCSD(T) of a molecule or a capped cluster in a triple-zeta basis, with MP2 in a quadruple-zeta one, in our DFT code (3 atoms): 19 s on 8 vCPUs (Intel Xeon).", "CCSD(T) of a molecule or a capped cluster in a triple-zeta basis, with MP2 in a quadruple-zeta one, in our DFT code, 3 runs (17 atoms): 64 to 409 s each on 32 vCPUs (AMD EPYC, Intel Xeon)."]}